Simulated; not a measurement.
{"formula": "Cs2LiPaSe4", "space_group": "P2/m", "property": "refractive index and optical absorption", "method": {"name": "r²SCAN+rVV10 by independent particles, moved to HSE06's gap, without excitons, local fields, phonons or spin–orbit coupling", "program": "dft", "known_error": "In our tests on 54 crystals with direct gaps over 1.2 eV, it missed the refractive index measured below the gap by 3% on average, while Abbe numbers were about a quarter too high, and absorption near the edge was often only half the measured."}, "notes": ["If p, d or f levels of Pa form a band edge, spin–orbit coupling mixes them, which can brighten a weak or forbidden transition, though not one that parity forbids, and can shrink the spread between polarisations. r²SCAN+rVV10 misplaces the f levels of Pa, so the transitions from or to them are unreliable.", "The onsets share the error of HSE06's gap. In our three tests on gaps that end in an empty f level, HSE06 without spin–orbit coupling lay 0 to 1.1 eV above the measured optical gap.", "Coordinates of k are in the reciprocal axes of the conventional cell.", "The remaining notes are on the crystal's structure and ground state.", "Few compounds of Pa have been made, so a missing competing phase is likelier than usual.", "The gap in r²SCAN+rVV10 is typically 20 to 30% too narrow, by our tests.", "With spin–orbit coupling a gap in r²SCAN+rVV10 is usually too narrow, so it needn't be nearer the real one than the gap without."], "caution": "Some of these results are doubtful; see the notes after them.", "values": {"refractive_index_at_long_wavelengths": 2.31, "electronic_permittivity": 5.34, "refractive_index_at_589_nm": 2.54, "refractive_index_at_589_nm_by_polarisation": {"at 46° from c": 2.35, "along b": 2.6, "at 30° from a": 2.66}, "birefringence_at_long_wavelengths": 0.215, "birefringence_at_589_nm": 0.309, "abbe_number": null, "onset_of_direct_absorption_at_1_per_μm_eV": 2.45, "onset_above_band_gap_eV": 0.21, "onset_of_direct_absorption_at_10_per_μm_eV": 2.71, "direct_absorption_at_589_nm_per_μm": 0, "efficiency_of_an_ideal_solar_cell_0.5_μm_thick_by_direct_absorption_percent": 13.4}, "structure": {"cell": {"a": 7.059, "b": 4.309, "c": 8.594, "beta": 106.63}, "sites": [["Cs", "1a", 0, 0, 0], ["Cs", "1e", 0.5, 0.5, 0], ["Li", "1f", 0, 0.5, 0.5], ["Pa", "1g", 0.5, 0, 0.5], ["Se", "2m", 0.2483, 0, 0.6827], ["Se", "2n", 0.2776, 0.5, 0.3186]], "relaxed_in": "r²SCAN+rVV10", "starting_structure": "a calculated one from the Alexandria database"}, "ground_state": {"method": "r²SCAN+rVV10", "program": "dft", "energy_above_hull_meV_per_atom": 31, "magnetic_order": "none"}, "notes_on_the_results": {"notes": ["Every transition is moved up by 0.80 eV, which makes the least direct gap 2.24 eV, as in HSE06. That is also its band gap.", "The transition across r²SCAN+rVV10's least direct gap, at the zone-boundary point k = (0.5, 0.5, 0), is weak: its Kane energy 2|p|²/m is 0.04 eV, as a mean over polarisations. That is summed over the 2 transitions within about 0.03 eV of the lowest. The first transition at that point whose mean Kane energy is 1 eV or more lies 1.60 eV higher.", "Some polarisation reaches 1 per μm at 2.39 eV, and at 2.64 eV all of them do, a spread of 0.25 eV. The first polarisation lies at 13° from a and the last nearly perpendicular to the ab plane, 71° apart.", "Up to 9 eV, the mean ε₂, smoothed by 0.1 eV, has peaks of 4.1 at 3.5 eV, 5.7 at 5.2 eV and 6.8 at 7.5 eV.", "The mean index rises by 0.3493 from 656 to 486 nm, for an Abbe number of 4.4, which doesn't count, since the crystal absorbs at or near those wavelengths.", "Sunlight (AM1.5G) offers 9.9 mA/cm² above the band gap of 2.24 eV, of which a film 500 nm thick on a mirror, with no reflection at its front, absorbs 7.5. With only the radiative loss of a perfect absorber with that gap, a film's efficiency would be 13.4%.", "Spin–orbit coupling, which is left out, narrows the least direct gap by 0.19 eV, and may move the onsets by as much. The absorption at 589 nm could then be much stronger."]}, "run_times": {"this_property": ["HSE06 single point with band energies (8 atoms, 72 k-points, bands at 6 k-points): 88 s on 16 vCPUs (AMD EPYC).", "r²SCAN+rVV10 single point with independent-particle optics (8 atoms, 72 k-points, 36-point k-mesh for the optics, 105 bands, k·p interpolation between the k-points): 1.8 min on 4 vCPUs (Intel Xeon).", "r²SCAN+rVV10 single point with independent-particle optics (8 atoms, 72 k-points, 1 k-point for the optics, 26 empty bands): 35 s on 4 vCPUs (Intel Xeon).", "Together these used 33 vCPU-minutes."]}}